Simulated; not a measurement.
{"formula": "ScPd3", "space_group": "P6_3/mmc", "property": "optical response and colour of a metal", "method": {"name": "r²SCAN", "program": "dft", "known_error": "In our tests on 21 metals, its reflectance near 633 nm missed the measured one by 4 percentage points in the median, but by 19 to 28 in copper, TiN and AuAl₂, and in an earlier test by 38 in VN."}, "notes": ["The spectrum is that of independent particles, without local fields or spin–orbit coupling. The free electrons' damping isn't calculated, but taken as 0.1 eV. The transitions between bands are smeared by 0.1 eV, and their lifetimes, which would smooth peaks and dips, are left out.", "A reflectance is a flat surface's at normal incidence, and the colour is that of its mirror reflection in daylight. They and ε are means over polarisations. The film is free-standing and has that mean ε, and the sunlight is AM1.5G. The sphere is far smaller than the wavelength, and a value for a range is a mean over photon energy.", "The lowest plasmon is taken as the first energy at which ε₁ rises through zero with an ε₂ under 2, or under 5 if that zero is sharp. The strongest peak of energy loss can lie far higher. Over 8 eV ε₁ often grazes zero, so the plasmon can be many eV wide, and another zero could have counted. Its energy hasn't been tested against measurement."], "values": {"unscreened_plasma_energy_of_free_electrons_eV": 3.64, "least_unscreened_plasma_energy_over_polarisations_eV": 3.4, "polarisation_of_plasmon_and_onset": "along c", "lowest_plasmon_eV": 9.28, "interband_onset_eV": null, "reflectance_percent": {"450 nm": 59, "550 nm": 59, "633 nm": 50, "650 nm": 49}, "permittivity_at_633_nm": {"ε1": 18, "ε2": 21}, "interband_ε2": {"0.5 eV": 38, "0.75 eV": 28, "1 eV": 30, "1.25 eV": 21, "1.5 eV": 16, "2 eV": 22, "3 eV": 21, "5 eV": 7.8}, "colour_CIELAB": {"L*": 80, "a*": -5, "b*": -1, "C*": 5}, "sunlight_absorbed_by_an_opaque_piece_percent": 45, "daylight_through_a_10_nm_film_percent": 14, "width_of_hyperbolic_range_eV": 0.0, "absorption_of_a_small_sphere_in_water_um2_per_um3": {"400 to 700 nm": 9.6, "700 to 1350 nm": 5.1}, "mean_interband_ε2_from_800_to_2500_nm": 25}, "structure": {"cell": {"a": 5.675, "c": 4.53}, "sites": [["Sc", "2c", "1/3", "2/3", 0.25], ["Pd", "6h", 0.8341, 0.6682, 0.25]], "relaxed_in": "r²SCAN", "starting_structure": "a calculated one from the Alexandria database"}, "ground_state": {"method": "r²SCAN", "program": "dft", "energy_above_hull_meV_per_atom": 20, "magnetic_order": "none"}, "notes_on_the_results": {"notes": ["The free electrons' plasma energy is 3.64 eV (3.4 across c and 4.1 along c). The plasmon is given for light polarised along c, where the crystal conducts best. That polarisation's ε₁ first rises through zero at 1.36 eV, but with an ε₂ of 23 that is too damped to count as a plasmon. The lowest zero that is sharp, or has little loss, is the plasmon at 9.28 eV.", "Up to 8 eV, the mean ε₂ of the transitions between bands has a local peak of 34 at 2.2 eV. For light polarised along c, the ε₂ of the transitions between bands is already over 1 at 0.3 eV, the lowest energy that is looked at, so no onset is given. A clear window, in which it stays under 1 just above the plasmon, is looked for only where the plasmon lies under 5 eV.", "At 633 nm, depending on the polarisation, it reflects 51% across c and 49% along c, a contrast of 2 points.", "Between 0.5 and 5 eV, a small sphere of it in water absorbs with its most prominent peak at 1.36 eV, where its cross-section for each volume is 6.6 μm² per μm³ and ε is 6.2 + 15i for the polarisation that absorbs most. By 5 eV that cross-section has risen further, to 65. The sphere's plasmon needs ε₁ near −3.5 and a small ε₂.", "From 0.76 eV to 1.35 eV, ε₁ is negative for one polarisation and positive for another, and that is the widest of several such stretches. But to count as hyperbolic it has to be larger in size than ε₂ in both, and no such range is 0.05 eV wide. Within that stretch it comes nearest at 1.00 eV, where ε is 11 + 29i across c and −14 + 36i along c.", "The remaining notes are on the crystal's structure and ground state.", "The crystal lies 20 meV per atom above another structure of this formula, a measured one (COD 1523568) in space group Pm-3m."]}, "run_times": {"this_property": ["r²SCAN single point with independent-particle optics (8 atoms, 640 k-points, 145 bands, k·p interpolation between the k-points): 90 s on 4 vCPUs (AMD EPYC)."]}}